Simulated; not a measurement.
{"formula": "Rb2PaU3O12", "space_group": "R-3m", "property": "band gap", "method": {"name": "HSE06, without phonons or spin–orbit coupling", "program": "dft", "known_error": "We have no test on such magnets, and in our tests on 44 magnetic insulators of 3d metals HSE06 missed the measured gap by 0.7 eV on average."}, "notes": ["The least direct gap is taken within one spin.", "HSE06's band edges were sought on its k-mesh, at points where the ground state's bands lie at or near their edges, and where its own levels pointed to a narrower gap. So a place that symmetry doesn't fix is usually taken from those bands, and is only rough.", "HSE06 with spin–orbit coupling isn't set up here for magnets.", "Coordinates of k are in the reciprocal axes of the conventional cell.", "The remaining notes are on the crystal's structure and ground state.", "Few compounds of Pa have been made, so a missing competing phase is likelier than usual.", "r²SCAN can give a metal moments that are too large, or that the real one lacks, and can choose the wrong order."], "caution": "Some of these results are doubtful; see the notes after them.", "values": {"band_gap_eV": 1.8, "gap_type": "between opposite spins", "valence_top_at": "near k = (0.51, 0, 0.31)", "conduction_bottom_at": "Γ", "least_direct_gap_eV": 1.82, "least_direct_gap_at": "near k = (0.51, 0, 0.31)", "band_gap_with_spin_orbit_eV": null, "sizes_of_the_largest_moments_within_atomic_spheres_μB": {"U": 0.85}}, "structure": {"cell": {"a": 7.925, "c": 19.374}, "sites": [["Rb", "6c", 0, 0, 0.3728], ["Pa", "3a", 0, 0, 0], ["U", "9d", 0.5, 0, 0.5], ["O", "18h", 0.127, 0.873, 0.1869], ["O", "18h", 0.1311, 0.8689, 0.9374]], "relaxed_in": "r²SCAN", "starting_structure": "a calculated one from the Alexandria database"}, "ground_state": {"method": "r²SCAN", "program": "dft", "energy_above_hull_meV_per_atom": 55, "band_gap_eV": 0.0, "band_gap_with_spin_orbit_eV": 0.0, "magnetic_order": "ferromagnetic", "kind_of_order_is_decided_in_this_method": false}, "notes_on_the_results": {"notes": ["The valence top is in the majority spin, and the conduction bottom in the other.", "HSE06's state is the lower of two that were found with the d or f orbitals filled differently, by 28 meV per atom.", "Spin–orbit coupling, which is left out, splits the 5f bands of protactinium and uranium, and may change this gap markedly.", "The structure was relaxed as a metal's, since r²SCAN leaves it no gap.", "The remaining notes are on the crystal's structure and ground state.", "The magnetic order is undecided, since the lowest states are too close to rank with confidence.", "The ground state's Fermi level lies less than 0.1 eV above a gap of about 1.9 eV, with 1 electron between them for every 18 atoms, and about 0.1 eV below a gap of about 0.7 eV, with 2 holes between them for every 18 atoms. r²SCAN puts the filled 5f levels of protactinium and uranium too high and the empty ones too low, which can close a gap, and then makes its magnetic order unreliable. Such salts are usually insulators, so the real crystal may well have a gap."]}, "run_times": {"this_property": ["HSE06 single point with band energies (18 atoms, 50 k-points, bands at 3 k-points, spin-polarised): 5.5 min on 16 vCPUs (Intel Xeon).", "HSE06 single point with band energies, 3 runs (18 atoms, 50 k-points, spin-polarised): from 4.9 min (bands at 3 k-points) to 12 min (bands at 18 k-points) on 32 vCPUs (Intel Xeon), summing to 24 min.", "PBEsol+U single point, 2 runs (18 atoms, 2×2×2 k-mesh, spin-polarised): 28 to 32 s each on 4 vCPUs (Intel Xeon).", "PBEsol+U search for the lowest filling of the orbitals (18 atoms, 2×2×2 k-mesh, spin-polarised, light settings): 12 min on 4 vCPUs (Intel Xeon).", "Together these used 15 vCPU-hours."]}}